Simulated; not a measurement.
{"step": "Ru(PF3)2* → Ru(PF3)* + PF3*", "face": "Ru(0001)", "about": "Part of a network of reactions for the thermal atomic layer deposition of Ru on itself. The slab was cut from the crystal at rev-vdW-DF2's lattice (a = 2.711, c = 4.276 Å), and is 6.4 Å thick, with its lowest 50% of atoms held. In rev-vdW-DF2's tests of this slab with Cl, CO and an adatom, a finer k-mesh than the energies' moved an energy of adsorption by up to 0.01 eV (0.5%), a wider cell (where the site was the same) by 0.01 eV (0.6%), and more held layers by 0.07 eV (3.3%), where the percentages are of those energies' mean size.", "method": "Plane-wave PAW DFT in our DFT code. rev-vdW-DF2 made the structures and vibrations, from starts that learned potentials proposed, and r²SCAN+rVV10, optB88-vdW and RPBE are single points on those structures. optB88-vdW is close kin to rev-vdW-DF2, so their agreement shows little, and RPBE has no dispersion, so it binds large fragments too weakly. A star marks what is adsorbed. Each fragment is alone in its cell on a clean face, where a film that grows is crowded and rough. Energies are electronic, with no zero-point energy unless they say so. The slab is Ru64, with its lowest 32 atoms held, in a cell of 1.02 nm² by 25 Å, with a dipole correction. Its k-mesh is 2×2 shifted for structures and 3×3 shifted for energies, which are extrapolated from a Gaussian smearing of 0.2 eV. Each energy had a search for lower electronic states. rev-vdW-DF2's also tested for a magnet, and the other methods have spin only where it found one. Wavenumbers are with the slab held still, so by the reduced mass the stretch of a bond to one of its atoms is too low, by up to about half where that atom is much the lighter. Reactants and products are each at their lowest found, and apart, from runs that aren't among those timed here. Atoms count as bonded within 1.22 times the sum of their covalent radii plus 0.1 Å, and hollows of different stacking aren't told apart.", "search": "The learned potential PET-MAD began 18 scans and 40 guesses with the bonds half made, and refined the lowest, which it also tried at 24 other places. Another learned potential climbed from 32 copies of the lowest tops. DFT tried 2 of the lowest paths, and a lower one may exist. Moves between sites and conformers are taken to be faster than the step. One calculator jumped between all these structures, which is the likely cause of any warning on its trajectory's energy.", "known_errors": ["Against 15 barriers of small molecules on Ru, Rh, Ir and NiAl, derived from measurements (three are those of functionals that match molecular beams, one of them RPBE), the mean absolute error was 0.41 eV (46% of the mean size) in rev-vdW-DF2, 0.50 (55%) in r²SCAN+rVV10, 0.35 (39%) in optB88-vdW and 0.16 (18%) in RPBE. On average rev-vdW-DF2 put the 7 from the gas 0.56 eV (77%) too low, the 5 splittings on the surface 0.29 eV (31%) too low and the 3 recombinations 0.28 eV (22%) too high. In rev-vdW-DF2, 29 differences between them of over 0.2 eV (0.87 on average) were 58% off, and 86% had the right sign. So rev-vdW-DF2 missed our pass mark (0.2 eV and 25%, with differences under 50% off and 85% right in sign). RPBE met it. Trends between faces are barely tested. No measured case had a halogen, a precursor or a large ligand, or was on Mo or a silicide.", "In all 26 whole reactions that were checked against tabulated enthalpies (of metal halides, carbonyls and RuO₄), all four methods put the way from the gaseous precursor to the film too far uphill, by a mean 1.6 to 1.9 eV a molecule (47% to 57% of the mean size). Their spread doesn't show this error, and how it's shared among the steps is unknown.", "A random 162 steps were searched again on PET-MAD alone, about three times as hard and from another seed. In rev-vdW-DF2 its top was over 0.1 eV lower (about 14% of a typical barrier) in 24, and that much higher in 11. Only 10 of the lower ones were converged saddles that lead to the products, and those were at most 0.5 eV lower.", "As a test of the program alone, VASP made r²SCAN+rVV10 single points on the same structures for 1099 steps of smaller fragments without spin. Its barriers differed from our DFT code's by a mean 0.004 eV (0.6% of their mean size), and by at most 0.03."], "outcome": "The top is a saddle that was converged on DFT's forces, with a negative curvature along its mode. DFT relaxations from its two sides gave the structures before and after it. Those could stop at 0.05 eV/Å, so either may be a shelf and no true minimum.", "top_above_the_reactants_eV": {"r²SCAN+rVV10": 0.47, "optB88-vdW": 0.35, "RPBE": 0.31}, "reaction_energy_eV": {"rev-vdW-DF2": -0.6, "r²SCAN+rVV10": -0.61, "optB88-vdW": -0.58, "RPBE": -0.52, "range": "0.09 eV, 16% of their mean size (0.03 eV without RPBE)", "signs": "agree"}, "rates": {"about": "By transition-state theory, at kT/h over the highest in free energy of the top and the two sides, with no tunnelling, diffusion or count of equivalent paths. Where two fragments meet, a constant is per site, and is to be multiplied by both coverages. The adsorbate's atoms vibrate harmonically on a rigid slab, with imaginary modes and those under 50 cm⁻¹ raised to that, which understates the entropy of what is loosely bound.", "°C": [200, 300, 400], "forward": {"rev-vdW-DF2_zero_point_change_to_the_top_eV": -0.01, "rev-vdW-DF2_prefactor_over_the_top_at_300_°C_per_s": "2.6e+12", "log10_rate_constant_per_s": {"rev-vdW-DF2": [8.4, 9.1, 9.6], "r²SCAN+rVV10": [7.4, 8.3, 8.9], "optB88-vdW": [8.8, 9.4, 9.9], "RPBE": [9.1, 9.7, 10.1], "range": [1.7, 1.4, 1.2], "range_without_RPBE": [1.4, 1.1, 1.0]}}, "backward": {"rev-vdW-DF2_zero_point_change_to_the_top_eV": -0.01, "rev-vdW-DF2_prefactor_over_the_top_at_300_°C_per_s": "3.4e+12", "log10_rate_constant_per_s": {"rev-vdW-DF2": [2.2, 4.0, 5.3], "r²SCAN+rVV10": [1.1, 3.1, 4.5], "optB88-vdW": [2.8, 4.5, 5.7], "RPBE": [3.7, 5.3, 6.4], "range": [2.6, 2.2, 1.9], "range_without_RPBE": [1.7, 1.4, 1.2]}}}, "in_rev-vdW-DF2": {"apart": {"Ru(PF3)2*": "Ru to 4 Ru; P to 1 Ru", "Ru(PF3)*": "Ru to 3 Ru; P to 1 Ru", "PF3*": "P to 1 Ru"}, "along_the_path": {"before": {"eV_against_the_top_on_the_structures_mesh": -0.35, "parting_Ru1–P3_Å": 2.94, "bonded": "Ru to 4 Ru; P to 1 Ru"}, "top": {"eV_against_the_top_on_the_structures_mesh": 0.0, "parting_Ru1–P3_Å": 3.33, "bonded": "Ru to 3 Ru; P to 1 Ru"}, "after": {"eV_against_the_top_on_the_structures_mesh": -0.42, "parting_Ru1–P3_Å": 4.25, "bonded": "Ru to 3 Ru; P to 1 Ru"}}, "at_the_top": {"bonds_to_the_slab_Å": {"Ru1–Ru(s)": [2.36, 2.55, 2.64], "P3–Ru(s)": [2.18]}, "own_bonds_Å": {"F2–P3": 1.58, "P3–F4": 1.58, "P3–F5": 1.64, "Ru1–P7": 2.19, "F6–P7": 1.58, "P7–F8": 1.59, "P7–F9": 1.59}, "bader_charge_e": -0.13, "bader_charges_e": {"Ru1": 0.09, "F2": -0.8, "P3": 2.24, "F4": -0.8, "F5": -0.8, "F6": -0.8, "P7": 2.34, "F8": -0.81, "F9": -0.79}, "work_function_eV": {"clean": 5.3, "with_it": 5.4}, "d_band_centre_of_the_bonded_atoms_when_clean_eV": -1.46, "largest_move_of_a_slab_atom_Å": 0.17, "wavenumbers_cm-1": "32i 23 25 30 40 46 76 94 149 170 186 187 199 215 252 334 336 345 348 479 491 646 776 796 801 808 818", "structure_Å": "Ru1 0.00 0.00 1.97; F2 -4.27 -0.83 3.06; P3 -3.00 -1.42 2.33; F4 -2.97 -2.81 3.09; F5 -1.92 -0.69 3.33; F6 2.69 1.21 3.45; P7 1.74 -0.05 3.30; F8 2.87 -1.14 3.02; F9 1.57 -0.34 4.85; Ru(s) -1.35 1.17 0.03; Ru(s) 0.06 -1.38 0.05; Ru(s) 1.34 1.11 0.10; Ru(s) -2.71 -1.28 0.17"}}, "doubts": ["Some of these results are doubtful; see the notes after them."], "notes_on_the_results": {"doubts": ["Ru(PF3)2* has a ligand that touches its Ru only by another atom than the usual P, which is 3.06 Å away.", "Ru(PF3)* has a ligand that touches its Ru only by another atom than the usual P, which is 3.43 Å away.", "Ru(PF3)* is 0.45 eV higher in rev-vdW-DF2 in the lowest pose found with no bond past the usual limit."]}, "run_times": ["a search for a fragment's poses with the learned potential PET-MAD (73 atoms): 627 s on 16 vCPUs (AMD EPYC).", "a search for a step's saddles with the learned potential PET-MAD (73 atoms): 1,508 s on 16 vCPUs (AMD EPYC).", "rev-vdW-DF2 search for a saddle and its ends in our DFT code, with the learned potential PET-MAD choosing the steps, 4 runs (73 atoms): 177 to 2,902 s each on 16 vCPUs (AMD EPYC).", "rev-vdW-DF2 relaxation of a slab in our DFT code (64 atoms): 29 s on 16 vCPUs (AMD EPYC).", "rev-vdW-DF2 single point on a slab in our DFT code, with a search for lower electronic states, 3 runs (64 to 73 atoms): 18 to 407 s each on 16 vCPUs (AMD EPYC).", "r²SCAN+rVV10 single point on a slab in our DFT code, with a search for lower electronic states, 2 runs (64 to 73 atoms): 115 to 228 s each on 16 vCPUs (AMD EPYC).", "optB88-vdW single point on a slab in our DFT code, with a search for lower electronic states, 2 runs (64 to 73 atoms): 35 to 67 s each on 16 vCPUs (AMD EPYC).", "RPBE single point on a slab in our DFT code, with a search for lower electronic states, 2 runs (64 to 73 atoms): 31 to 77 s each on 16 vCPUs (AMD EPYC).", "searches for saddles and their ends with a learned potential, and not DFT (73 atoms): 26 s on one shared H100.", "rev-vdW-DF2 force constants of an adsorbate by finite differences in our DFT code, 2 runs (73 atoms): 419 to 602 s each on 16 vCPUs (AMD EPYC)."]}